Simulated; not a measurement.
{"formula": "Sc2In", "space_group": "P6_3/mmc", "property": "phonon-limited electrical resistivity", "method": {"name": "An attempt at harmonic phonons and their coupling to the electrons by linear response in r²SCAN, without spin–orbit coupling, and then at the Boltzmann equation, whose result our own script scales to the converged plasma energy", "program": "dft", "known_error": "In our tests it gave 0.35 to 1.6 times the measured resistivities of 37 compounds, and typically 0.85 times."}, "notes": ["The DFT code relaxed the crystal again in r²SCAN, where its volume is the same. Linear response gave its harmonic phonons and their coupling to the electrons, on a mesh that stands for a supercell 13 Å wide. The electrons' smearing of 0.4 eV, with which the phonons were calculated, can hide a weak charge-density wave. For the sums over the Fermi surface, the phonons and their coupling were interpolated onto a much denser mesh.", "Spin fluctuations are left out, and if they are strong here they would add to the resistivity.", "The remaining notes are on the crystal's structure and ground state.", "r²SCAN can give a metal moments that are too large, or that the real one lacks, and can choose the wrong order."], "caution": "Some of these results are doubtful; see the notes after them.", "values": {"resistivity_300K_microohm_cm": null}, "structure": {"cell": {"a": 5.034, "c": 6.296}, "sites": [["Sc", "2a", 0, 0, 0], ["Sc", "2c", "1/3", "2/3", 0.25], ["In", "2d", "1/3", "2/3", 0.75]], "relaxed_in": "r²SCAN", "starting_structure": "a calculated one from the Materials Project"}, "ground_state": {"method": "r²SCAN", "program": "dft", "energy_above_hull_meV_per_atom": 0, "magnetic_order": "ferromagnetic", "kind_of_order_is_decided_in_this_method": false}, "notes_on_the_results": {"notes": ["No value is given. The ground state has moments, which a run in PBEsol didn't keep, and this calculation is of the crystal without them.", "The run's numbers follow all the same. They may be far off.", "By the Boltzmann equation, phonons give a perfect crystal 62.4 μΩ cm at 300 K, as the inverse of its mean conductivity. It is 92.6 in the plane of a and b, and 37.8 along c.", "Carriers, in r²SCAN: a plasma energy of 2.97 eV, 1.41 states per eV per atom at the Fermi level, and a root mean square speed of 0.23 × 10⁶ m/s. The plasma energy is a root mean square over directions. It is 2.45 in the plane of a and b, and 3.80 along c. The density of states is averaged over much less than 0.1 eV, and a mean over that range differs from it.", "Scattering: λ = 0.39, and λ_tr = 0.52 with each collision counted by how much it turns the current. Half of λ_tr comes from phonons under 16.5 meV. The lifetime, by Drude's formula, is 8.89 fs.", "In μΩ cm, the resistivity is 1207 λ_tr over the square of the plasma energy in eV, times 0.96 for how fully 300 K excites the phonons, and times 0.91 for the rest: the current favours the states that scatter least, and the bands change within kT of the Fermi level. With only the temperature and the phonons' excitation changed, as in Ziman's formula, it rises by 0.358% per K at 300 K, and falls to 10.2 μΩ cm at 77 K, where that formula errs high. Half of the resistivity at 77 K comes from phonons under 13.4 meV.", "The mean free path, weighted by the current, is 2.76 nm. That is so short that a real crystal's resistivity would begin to saturate, below this value. A square wire 8 nm wide along c, the best of three directions at right angles, would have 45.4 μΩ cm, if its walls scatter every electron diffusely. Wires in other directions may differ: in our two tests on cubic metals, they gave up to 7% more in NiAl, and about twice as much in ReO₃.", "By Drude's formula, the resistivity is scaled from the plasma energy on the Fermi surface's mesh to the converged one. The mean free path isn't scaled, and its change with the mesh isn't given. With an eighth of the points on the mesh for the Fermi surface, the resistivity comes out within 1%, and the wire's differs by 3%. The full mesh's density of states is within 3% of the converged one. The phonons' own mesh wasn't refined. At q = (0.5, 0, 0) and q = (0.5, 0, 0.5) in the reciprocal axes of the cell that is given, where a distortion would double the primitive cell, the phonons are merely interpolated, so an instability there could be missed.", "The remaining notes are on the crystal's structure and ground state.", "The magnetic order is undecided, since the lowest states are too close to rank with confidence."]}, "run_times": {"this_property": ["r²SCAN single point, 2 runs (6 atoms): 6 s (100 k-points) and 10 s (800 k-points) on 4 vCPUs (AMD EPYC).", "r²SCAN relaxation (6 atoms, 384 k-points, 4 steps): 13 s on 4 vCPUs (AMD EPYC).", "r²SCAN DFPT electron–phonon coupling with its ground state, Boltzmann resistivity and Eliashberg equations (6 atoms, 486 k-points, 18-point q-mesh, 9,216-point fine k- and q-mesh): 23 min on 60 vCPUs (Intel Xeon).", "Together these used 23 vCPU-hours."]}}